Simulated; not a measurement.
{"formula": "MgZnTe2", "space_group": "R3m", "property": "surface energy and band edges", "of": {"face": "(0 1 -1 5)", "terminations": ["Mg, with Te at 0.29 Å beneath it as cut", "Te, with Zn at 0.41 Å beneath it as cut"]}, "method": {"name": "r²SCAN+rVV10 on a slab", "program": "dft"}, "notes": ["The cut breaks 4.7 Zn–Te (2.64 to 2.68 Å) and 2.3 Mg–Te (2.74 Å) bonds per nm², for the two new faces together.", "The slab's two sides differ, so its energy and stress are their means, and any pair of numbers is in the order of the terminations.", "The slab is bare and stoichiometric. A learned potential (PET-OMat) chose its cut.", "The values leave out spin–orbit coupling.", "The remaining notes are on the crystal's structure and ground state.", "The gap in r²SCAN+rVV10 is typically 20 to 30% too narrow, by our tests.", "With spin–orbit coupling a gap in r²SCAN+rVV10 is usually too narrow, so it needn't be nearer the real one than the gap without."], "caution": "Some of these results are doubtful; see the notes after them.", "values": {"mean_surface_energy_J_per_m2": null, "ionisation_energy_eV": null, "electron_affinity_eV": null}, "structure": {"cell": {"a": 4.413, "c": 21.85}, "sites": [["Mg", "3a", 0, 0, 0], ["Zn", "3a", 0, 0, 0.4994], ["Te", "3a", 0, 0, 0.1277], ["Te", "3a", 0, 0, 0.6202]], "relaxed_in": "r²SCAN+rVV10", "starting_structure": "a calculated one from the Alexandria database", "slab": {"atoms": 28, "thickness_A": 20.1, "surface_cell": {"a": 4.41, "b": 9.92, "gamma": 77.2}}}, "ground_state": {"method": "r²SCAN+rVV10", "program": "dft", "energy_above_hull_meV_per_atom": 24, "magnetic_order": "none"}, "notes_on_the_results": {"notes": ["As cut, the slab has an electric field inside, from a polar cut or from charge that passes between its sides, and it wasn't relaxed. Another termination of this face needn't have one. Such a field tilts a slab's levels, and makes its energy depend on its thickness. So its figures are unreliable, and none is given as a value.", "The remaining notes are on the crystal's structure and ground state.", "Another structure of this formula, one from Alexandria in space group I-42d, lies 9 meV per atom below the crystal."], "on_the_method": {"known_error": "None applies, since it gives no value."}}, "run_times": {"this_property": ["The learned potential PET-OMat, first guess at the structure, which DFT may not use (4 atoms): 10 s on 4 vCPUs (AMD EPYC).", "The learned potential PET-OMat, screening and relaxations of candidate slabs, 4 runs (at most 128 atoms): from 28 s (1 face) to 3.9 min (12 faces) on 16 vCPUs, summing to 6.8 min.", "r²SCAN+rVV10 relaxation in a fixed cell, 6 runs (cell with vacuum): from 31 s (28 atoms, 8 k-points, 5 steps) to 55 s (40 atoms, 4 k-points, 9 steps) on 16 vCPUs (AMD EPYC), summing to 4.1 min.", "r²SCAN+rVV10 single point, 13 runs (cell with vacuum): from 19 s (28 atoms, 9 k-points) to 2.1 min (28 atoms, 78 k-points) on 16 vCPUs (AMD EPYC), summing to 10 min.", "r²SCAN+rVV10 single point, 7 runs: from 8 s (4 atoms, 99 k-points) to 81 s (4 atoms, 1,794 k-points) on 4 vCPUs (AMD EPYC), summing to 2.9 min.", "r²SCAN+rVV10 single point with band energies, 3 runs (cell with vacuum): from 66 s (40 atoms, 9 k-points, bands at 20 k-points) to 2.2 min (56 atoms, 9 k-points, bands at 20 k-points) on 16 vCPUs (AMD EPYC), summing to 4.7 min.", "r²SCAN+rVV10 single point with band energies, 2 runs (4 atoms, bands at 1 k-point): 5 s (64 k-points) and 6 s (108 k-points) on 4 vCPUs (AMD EPYC).", "HSE06 single point, 4 runs: from 7 s (4 atoms, 108 k-points) to 1.8 min (40 atoms, 4 k-points, cell with vacuum) on 16 vCPUs (AMD EPYC), summing to 3.4 min.", "Together these used 8.1 vCPU-hours.", "These runs were for 5 cuts of its faces together."]}}